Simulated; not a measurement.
{"formula": "MnAl2Te4", "space_group": "I-4", "property": "relaxed structure and formation energy", "method": {"name": "r²SCAN+rVV10", "program": "our DFT code", "known_error": "On compounds with a large volume per atom in our tests, it missed measured formation enthalpies by 0.06 eV per atom and volumes by 1.7% on average. Its competing phases and elements may have used any of our builds. Put on one zero, their energies agreed within 0.13 meV per atom in nine of ten, but about one magnetic run in fifty ended in another state."}, "notes": ["A learned potential took the relaxation's first steps, and DFT finished it. No distortion of lower symmetry was looked for, except any that an order of spins or orbitals brings, so the crystal may be unstable against one.", "The values with spin–orbit coupling rest on a further run, with no atom moved and the spins started along c. All the others leave it out. In our tests on six compounds, our DFT code and VASP differed by 0.01 eV per atom on average in the coupling's effect on the formation energy.", "The hull is built from a list of measured and predicted phases of these elements, in the same method. Most of those were relaxed by a learned potential and then loosely by DFT, which in a few left the potential's cell as it was.", "In our tests the cohesive energies of 22 transition metals missed by 0.4 eV per atom on average, and a compound carries its elements' errors in proportion.", "A label such as Al1 counts that element's sites, in the structure's order.", "The formation energy is relative to antiferromagnetic δ-Mn (lower in r²SCAN+rVV10 than its usual form), fcc Al and trigonal Te.", "Its gap is called direct or indirect in the zone of the magnetic cell, which is twice as large as the crystal's primitive cell and folds its bands.", "Without a U, the gap in r²SCAN+rVV10 of a compound with moments on an open d shell can be several times too narrow.", "With spin–orbit coupling a gap in r²SCAN+rVV10 is usually too narrow, so it needn't be nearer the real one than the gap without.", "r²SCAN+rVV10 can choose the wrong magnetic order, or give one to a crystal that really has none."], "structure": {"cell": {"a": 6.11, "c": 11.792}, "sites": [["Mn", "2a", 0, 0, 0], ["Al", "2b", 0, 0, 0.5], ["Al", "2c", 0, 0.5, 0.25], ["Te", "8g", 0.2322, 0.2529, 0.6342]], "relaxed_in": "r²SCAN+rVV10", "before_relaxation": {"source": "a calculated one from the Alexandria database", "space_group": "I-4", "cell": {"a": 6.171, "c": 11.92}, "sites": [["Mn", "2a", 0, 0, 0], ["Al", "2b", 0, 0, 0.5], ["Al", "2c", 0, 0.5, 0.25], ["Te", "8g", 0.2348, 0.2537, 0.6331]]}}, "values": {"formation_energy_eV_per_atom": -0.55, "energy_above_hull_meV_per_atom": 0, "cohesive_energy_eV_per_atom": 3.55, "band_gap_eV": 1.88, "gap_is_direct": false, "least_direct_gap_eV": 2.03, "density_g_per_cm3": 4.67, "volume_Å3_per_atom": 31.45, "magnetic_order": "antiferromagnetic", "kind_of_order_is_decided_in_this_method": true, "net_moment_μB_per_formula_unit": 0.0, "formation_energy_with_spin_orbit_eV_per_atom": -0.54, "band_gap_with_spin_orbit_eV": 1.73, "dimensions_of_bonding": 3, "is_polar": false, "nearest_neighbours_Å": {"Al–Te": 2.63, "Mn–Te": 2.73}, "neighbours": {"Mn": "4 Te at 2.73 Å [MnTe₄ tetrahedron]", "Al1": "4 Te at 2.63 Å [AlTe₄ tetrahedron]", "Al2": "4 Te at 2.63 Å [AlTe₄ tetrahedron, angles 106 to 118°]", "Te": "2 Al at 2.63 Å and 1 Mn at 2.73 Å"}, "lowest_mixture_of_other_formulas": [{"formula": "Al2Te3", "space_group": "P2_1/c", "share_of_atoms": 0.714, "formation_energy_eV_per_atom": -0.526, "structure_is_from": "the Materials Project"}, {"formula": "MnTe", "space_group": "P4/nmm", "share_of_atoms": 0.286, "formation_energy_eV_per_atom": -0.568, "structure_is_from": "our own calculations"}], "energy_above_that_mixture_meV_per_atom": -12}, "notes_on_the_results": {"notes": ["Through its 4 Te, Mn shares corners with 8 Al. Through its 4 Te, each Al shares corners with 4 Mn and 4 Al (Al–Te–Al 108°).", "The MnTe in the mixture lies 12 meV per atom below its usual form, which is in space group P6_3/mmc (COD 1537607).", "Another structure of this formula, one from the Materials Project in space group I-42m, lies 11 meV per atom above the crystal.", "The relaxed crystal is itself among the listed phases, one built by analogy with a form of MnIn₂Te₄."]}, "run_times": {"relaxation_and_ground_state": ["The learned potential PET-OMat, first guess at the structure, which DFT may not use (7 atoms): 10 s on 4 vCPUs (AMD EPYC).", "Our DFT code, r²SCAN+rVV10 single point, 5 runs (spin-polarised): from 13 s (7 atoms, 4×4×4 k-mesh, light settings) to 28 s (7 atoms, 6×6×6 k-mesh) on 4 vCPUs (AMD EPYC), summing to 1.7 min.", "Our DFT code, r²SCAN+rVV10 single point, 3 runs (14 atoms, spin-polarised): from 8 s (32 k-points, light settings) to 25 s (108 k-points) on 16 vCPUs (AMD EPYC), summing to 43 s.", "Our DFT code, r²SCAN+rVV10 relaxation (7 atoms, 4×4×4 k-mesh, spin-polarised, 5 steps): 12 s on 16 vCPUs (AMD EPYC).", "Our DFT code, r²SCAN+rVV10 single point with band energies, 3 runs (14 atoms, spin-polarised): from 11 s (18 k-points, bands at 12 k-points) to 87 s (108 k-points, bands at 114 k-points) on 16 vCPUs (AMD EPYC), summing to 2.5 min.", "Our DFT code, r²SCAN+rVV10+SOC single point with band energies, 2 runs (14 atoms, 18 k-points): 2.6 min (bands at 12 k-points) and 21 min (with a search for the band edges over many further k-points) on 16 vCPUs (AMD EPYC).", "Together these used 7.3 vCPU-hours."]}}